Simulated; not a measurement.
{"formula": "C13H19NO4S", "space_group": "P2_1", "property": "orbital make-up of the electronic states", "method": {"name": "r²SCAN+rVV10, with Löwdin's projections of the states", "program": "our DFT code", "known_error": "In our tests on 61 crystals, our DFT code and VASP agreed within 0.05 eV on a centre and 1 point on a share nine times in ten, but another choice of orbitals often changes a share by 10 to 60% of itself, and typically moves a centre by 0.1 eV, or by 0.3 for an early metal's d and 0.7 for a metal's p."}, "notes": ["Our DFT code projects the states on free atoms' orbitals, made orthogonal by Löwdin's method, and our own script averages over energy, so counts and shares are approximate.", "A shell's centre is the mean energy of the middle 80% of its filled states, over all its element's atoms, and its marks are the means around their 10% and 90% points. Its count includes its share of the bonds, so a formally empty shell has one too.", "Energies are from the valence-band top, and states are counted down to −12 eV. A shell may have gaps between its marks, so its centre is a mean and needn't be a level. Weight in a distant band can pull a mark far out, and the centre too.", "The shares of the highest filled and the lowest empty state are means over any states that are degenerate with them. Those within 0.3 eV can differ, since a flatter band nearby can outweigh that state.", "The rest of the states lies in shells that aren't named, such as most elements' outer s, or in no orbital, as between the atoms.", "The remaining notes are on the crystal's structure and ground state.", "In a crystal of molecules, the gap in r²SCAN+rVV10 was typically 35 to 45% narrower than by G₀W₀ in our tests."], "caution": "Some of these results are doubtful; see the notes after them.", "structure": {"cell": {"a": 7.503, "b": 6.859, "c": 12.136, "beta": 97.77}, "sites": [["C", "2a", 0.0277, 0.0103, 0.3266], ["C", "2a", 0.062, 0.8146, 0.1575], ["C", "2a", 0.0888, 0.0135, 0.2126], ["C", "2a", 0.1115, 0.0978, 0.6431], ["C", "2a", 0.1849, 0.2572, 0.7295], ["C", "2a", 0.277, 0, 0.6113], ["C", "2a", 0.3054, 0.8546, 0.8077], ["C", "2a", 0.3793, 0.1587, 0.5521], ["C", "2a", 0.3892, 0.2088, 0.7488], ["C", "2a", 0.392, 0.9833, 0.7272], ["C", "2a", 0.4199, 0.4026, 0.2785], ["C", "2a", 0.4688, 0.2895, 0.6483], ["C", "2a", 0.4653, 0.2844, 0.8628], ["H", "2a", 0.013, 0.1224, 0.16], ["H", "2a", 0.0268, 0.1562, 0.3625], ["H", "2a", 0.0825, 0.8196, 0.0702], ["H", "2a", 0.1144, 0.9167, 0.3842], ["H", "2a", 0.1547, 0.706, 0.1988], ["H", "2a", 0.1672, 0.8947, 0.8159], ["H", "2a", 0.2302, 0.0548, 0.22], ["H", "2a", 0.2487, 0.8648, 0.5648], ["H", "2a", 0.2885, 0.2418, 0.4918], ["H", "2a", 0.305, 0.704, 0.779], ["H", "2a", 0.3451, 0.4772, 0.3368], ["H", "2a", 0.3402, 0.4059, 0.1962], ["H", "2a", 0.3819, 0.8601, 0.8908], ["H", "2a", 0.3852, 0.7745, 0.3399], ["H", "2a", 0.4357, 0.4429, 0.6354], ["H", "2a", 0.4327, 0.2499, 0.3039], ["H", "2a", 0.4325, 0.6908, 0.0916], ["H", "2a", 0.4791, 0.0884, 0.5079], ["H", "2a", 0.4842, 0.9335, 0.1386], ["O", "2a", 0.0451, 0.5666, 0.3909], ["O", "2a", 0.1549, 0.4431, 0.6795], ["O", "2a", 0.2547, 0.4879, 0.9844], ["O", "2a", 0.288, 0.1384, 0.022], ["N", "2a", 0.121, 0.2426, 0.8356], ["S", "2a", 0.2796, 0.2941, 0.9417]], "relaxed_in": "r²SCAN+rVV10", "starting_structure": "a measured one from the Crystallography Open Database"}, "values": {"filled_shells": {"C 2p": {"electrons_per_atom": 2.8, "centre_eV": -4.91, "lower_mark_eV": -8.7, "upper_mark_eV": -2.3}, "H 1s": {"electrons_per_atom": 0.7, "centre_eV": -5.0, "lower_mark_eV": -9.2, "upper_mark_eV": -2.5}, "O 2p": {"electrons_per_atom": 4.6, "centre_eV": -3.86, "lower_mark_eV": -7.4, "upper_mark_eV": -1.1}, "N 2p": {"electrons_per_atom": 3.5, "centre_eV": -4.45, "lower_mark_eV": -10.4, "upper_mark_eV": -0.5}, "S 3p": {"electrons_per_atom": 1.5, "centre_eV": -6.96, "lower_mark_eV": -9.9, "upper_mark_eV": -4.3}}, "shares_within_0.3_eV_of_the_valence_band_top_percent": {"O 2p": 52, "C 2p": 25, "N 2p": 11, "H 1s": 5, "the rest": 5}, "shares_within_0.3_eV_of_the_conduction_band_bottom_percent": {"C 2p": 56, "O 2p": 31, "H 1s": 3, "N 2p": 1, "the rest": 9}, "shares_of_the_highest_filled_state_percent": {"O 2p": 50, "C 2p": 26, "N 2p": 14, "H 1s": 5, "the rest": 5}, "shares_of_the_lowest_empty_state_percent": {"C 2p": 54, "O 2p": 30, "H 1s": 4, "N 2p": 1, "the rest": 10}}, "ground_state": {"method": "r²SCAN+rVV10", "program": "our DFT code", "energy_above_hull_meV_per_atom": 197, "magnetic_order": "none"}, "notes_on_the_results": {"notes": ["What a shell has below the lowest energy that is counted, as in the 2s bands of N, O and F, is left out, so its count can be short. That limit may run through a band here, so the marks and centres of N 2p may depend on it.", "The remaining notes are on the crystal's structure and ground state.", "Its volume ends 5% smaller than in the measured structure from which it began. The calculation leaves out thermal and zero-point expansion."]}, "run_times": {"this_property": ["Our DFT code, r²SCAN+rVV10 single point with density of states (76 atoms, 48 k-points, 320-point k-mesh for the density of states): 7.5 min on 16 vCPUs (Intel Xeon)."]}}